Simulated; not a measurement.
{"title": "F• breaking the C–C back bond of (*C)₃CF, on diamond(111), with one F on each top C atom", "sort": "a radical's attack on a back bond", "process": "chemical etching, by neutral molecules or atoms in a vacuum, with no ions, light or solvent", "equation": "(*C)₃CF + F(g) → (*C)₂CF₂ + *C•", "notation": "A star marks an atom that is bound to the rest of the solid, a dot a dangling bond, and (g) one molecule or atom in the gas.", "surface": "diamond(111), with one F on each top C atom. It was made from the H-ended face, with F in place of each H.", "molecules": ["F, fluorine atom"], "series": [{"series": "A radical breaks one of a surface atom's bonds (the surface: diamond(111), with one F on each top C atom; the site: 1; the bond: to *C (a back bond); the atom's end groups: F; the atom's bonds to the solid: 3; the atom that the radical attacks: the reacting one)", "what_changes": "the etchant", "here": "F"}, {"series": "A radical breaks one of a surface atom's bonds (the etchant: F; the atom's end groups: F; the atom's bonds to the solid: 3; the atom that the radical attacks: the reacting one; the kind of bond: one to the solid)", "what_changes": "the surface and its site, and where an atom has unlike bonds the one that breaks", "here": "diamond(111), with one F on each top C atom; site 1; (*C)₃CF; bond to *C (a back bond)"}, {"series": "A radical breaks one of a surface atom's bonds (the etchant: F; the surface: diamond(111), with one F on each top C atom; the site: 1; the atom's end groups at first: F; the atom that the radical attacks: the reacting one; the kind of bond: one to the solid; the earlier steps' gas: F₂)", "what_changes": "the number of earlier steps on that atom", "here": "0, (*C)₃CF, bond to *C (a back bond)"}], "method": {"slab": "The slab was cut from the bulk crystal, with 3 bilayers and an H-capped back. The lowest bilayer and its H are held. For this record DFT relaxed all but the 48 held atoms of the slab's 128 (C₉₆H₁₆F₁₆), in a periodic cell of 10.06 by 10.06 Å at 120° (0.88 nm²) that is 22.5 Å high.", "dft": "Plane-wave PAW DFT, with a cutoff of 570 eV (around which the plane waves fade out), a 2×2 mesh of k-points shifted from Γ by 0.5 and 0.5 of a step, Gaussian smearing of 0.01 eV and a dipole correction. Each gas is one molecule in a box, at the same cutoff. Structures were converged on r²SCAN+rVV10's own forces, to 0.03 eV/Å unless a doubt says otherwise, by our optimiser, in which a learned potential only chooses the next point. Each energy is then a single point with a search for lower electronic states, magnetic ones included. The values in HSE06-D3(BJ), rev-vdW-DF2 and RPBE are such single points on r²SCAN+rVV10's structures, and not those methods' own minima or saddles. RPBE has no dispersion term, so can put a state that dispersion binds, as it does a large adsorbed molecule, far too high.", "search": "Paths were searched with the potential PET-MAD (PET-MAD-S 1.6, learned from r²SCAN without spin), with D3(BJ) added. From 3 choices of reacting atoms it relaxed 103 poses with the bonds half made, tried to climb from 9 of them to saddles, and drove the bonds from 10 other starts, and found 9 paths, repeats included. 2 of the lowest paths were then tried in DFT. The record gives one that runs downhill from the gas if there is one, and otherwise the lowest, preferring those without side reactions. Each saddle has a negative curvature in DFT, and was followed down on both sides. A lower path, or another reaction altogether, may exist. Any barrier between the gas and the path's start wasn't searched for in DFT. Beside those counts, a second search from 28 new starts, with another learned potential, offered DFT one further path. The path that is given came from it. Paths that begin after some other reaction were refused. That was so for 10 of the first search's tries, so another reaction may come first. The lowest product was also sought by a second search, from new starts. Products with no other broken bond were also sought from every side of the bond. In a further try DFT led the etchant to the bond along 2 open lines, which PET-MAD had helped to choose. On a line, one of the etchant's atoms was held near points 0.2 Å apart while the rest relaxed roughly, and was then let go. Saddles were sought freely from the humps of any line that ended as asked. Of 2 starts, none gave the step's new bonds with no other change, and 1 took the etchant to another atom or bond.", "clusters": "A value “on a cluster” is the slab's in HSE06-D3(BJ), plus the named method's less HSE06-D3(BJ)'s on C7H15F2, which is cut from each structure around the reacting atoms, with H on its 15 cut bonds. A gas is its own cluster. Those runs are the DFT code's, all-electron and scalar-relativistic, with the functionals in x2c-TZVPPall with added diffuse functions, and with no counterpoise correction. CCSD(T) is on restricted Hartree–Fock orbitals, with a frozen core and frozen natural orbitals, in x2c-TZVPPall, and MP2 adds the step to x2c-QZVPPall with diffuse functions, without extrapolating. Whatever the cluster leaves out, such as most of a molecule's binding by dispersion, stays the hybrid's. As a test of the cut, the change from r²SCAN+rVV10 to HSE06-D3(BJ) in the barrier differs by 0.28 eV between cluster and slab, or 5% of that value.", "zero_point_terms": "They are harmonic, from the vibrations of 9 atoms at and around the reacting bonds, with all the others held.", "warnings": "The optimiser's points go through the program's interface for dynamics, which can warn of a trajectory's energy whenever the search jumps to an unrelated structure. A real change of electronic state at a given structure shows against its single point, and is then listed as a doubt."}, "known_errors": ["For five abstractions of H from silanes and germane by H or Br atoms in the gas, whose measured activation energies are 0.03 to 0.22 eV, r²SCAN+rVV10 and HSE06-D3(BJ) gave no barrier, and CCSD(T) on r²SCAN+rVV10's paths was 67% too low, so all missed our mark. The highest step of one atom's removal didn't predict the measured activation energies of eight whole etches of Si and SiO₂, and missed our mark. Three of those, all by halogens or their atoms, had a stage for which no path to a stable product was found, and the other five were off by 0.8 eV on average (about 80%).", "In a random 44 steps with a whole barrier, a harder search from another seed moved that by a mean 0.04 eV (3%), and lowered no highest saddle by over 0.05 eV, but in two it found only a barrier 0.3 or 0.5 eV (5 or 48%) higher. Of eight with a partial or stray path, it lowered one by 1.05 eV (75% of those barriers' mean). Of 11 with no barrier, it gave a saddle in one. ", "Energies are electronic ones, extrapolated to no smearing, with no zero-point, thermal or entropy terms and no spin–orbit coupling. They hold for this slab and coverage, and the slab's size wasn't varied for this case.", "A radical's barrier depends on the side from which it comes, and even a harder search can miss the best side. "], "doubts": ["Semilocal DFT spreads an unpaired electron too widely, which usually lowers a radical's barriers, and can remove them.", "Some of these results are doubtful; see the notes after them."], "reacting_bonds": {"mechanism_searched": "The radical binds to the reacting C atom, and the bond parts. An attack on the bond's other atom is another step.", "site_and_mechanism": "directly", "bonds_to_form": ["C81–F129"], "bonds_to_break": ["C81–C65"]}, "outcome": "One saddle was found on the path.", "values": [{"quantity": "barrier", "definition": "The energy of the saddle less that of the path's start.", "eV": {"r²SCAN+rVV10": 5.47, "CCSD(T) on a cluster": 6.33, "HSE06-D3(BJ)": 6.12, "rev-vdW-DF2": 5.17, "RPBE": 5.96, "ωB97M-V on a cluster": 6.18}, "agreement": "The slab's 3 methods with dispersion span 0.95 eV, or 17% of r²SCAN+rVV10's value.", "zero_point_term_to_add_eV": {"r²SCAN+rVV10": -0.03}}, {"quantity": "saddle's energy from the gas", "definition": "The energy of the saddle less that of the reactants apart. It's negative where the saddle lies below the gas's level.", "eV": {"r²SCAN+rVV10": 5.38, "CCSD(T) on a cluster": 6.31, "HSE06-D3(BJ)": 6.09, "rev-vdW-DF2": 5.02, "RPBE": 5.94, "ωB97M-V on a cluster": 6.16}, "agreement": "The slab's 3 methods with dispersion agree on the sign, and span 1.07 eV, or 20% of r²SCAN+rVV10's value. RPBE, without dispersion, has the same sign as r²SCAN+rVV10.", "zero_point_term_to_add_eV": {"r²SCAN+rVV10": -0.02}}, {"quantity": "reverse barrier", "definition": "The energy of the saddle less that of the path's end.", "eV": {"r²SCAN+rVV10": 0.98, "CCSD(T) on a cluster": 1.37, "HSE06-D3(BJ)": 1.28, "rev-vdW-DF2": 0.61, "RPBE": 0.54, "ωB97M-V on a cluster": 1.29}, "agreement": "The slab's 3 methods with dispersion span 0.67 eV, or 68% of r²SCAN+rVV10's value.", "zero_point_term_to_add_eV": {"r²SCAN+rVV10": -0.09}}, {"quantity": "adsorption energy", "definition": "The energy of the path's start less that of the reactants apart. It's negative where the gas binds, before it reacts. Only places near the reacting sites were searched.", "eV": {"r²SCAN+rVV10": -0.1, "CCSD(T) on a cluster": -0.01, "HSE06-D3(BJ)": -0.03, "rev-vdW-DF2": -0.15, "RPBE": -0.03, "ωB97M-V on a cluster": -0.02}, "agreement": "The slab's 3 methods with dispersion agree on the sign, and span 0.12 eV.", "zero_point_term_to_add_eV": {"r²SCAN+rVV10": 0.01}}, {"quantity": "reaction energy", "definition": "The energy of the path's end less that of the reactants apart. It's negative where the step releases energy. The product is the minimum in which this path ends, and may not be the lowest.", "eV": {"r²SCAN+rVV10": 4.4, "CCSD(T) on a cluster": 4.94, "HSE06-D3(BJ)": 4.81, "rev-vdW-DF2": 4.42, "RPBE": 5.39, "ωB97M-V on a cluster": 4.87}, "agreement": "The slab's 3 methods with dispersion agree on the sign, and span 0.41 eV, or 9% of r²SCAN+rVV10's value. RPBE, without dispersion, has the same sign as r²SCAN+rVV10.", "zero_point_term_to_add_eV": {"r²SCAN+rVV10": 0.07}}], "rate_constants": {"about": "log₁₀ of rates in s⁻¹ over one saddle at one site, by harmonic transition-state theory. Each takes its method's energies, and r²SCAN+rVV10's quantum vibrations of the atoms that the zero-point terms cover, with those under 50 cm⁻¹ raised to that. The spread is that of the methods with dispersion. It isn't the whole error, since tunnelling, other paths, anharmonic motion and the other atoms' entropy are left out. None is given where a barrier is too low for the theory, or from a molecule that the method binds by under 3kT. They haven't been checked against measurements, and aren't rates of growth or etching.", "tables": [{"of": "From the gas over the saddle. It's for a free site and an ideal gas at 1 Torr, and holds while adsorbed molecules mostly desorb again. None is given where they would mostly fill the site.", "rates": [{"celsius": 25, "log10_per_second": {"r²SCAN+rVV10": -86.8, "CCSD(T) on a cluster": -102.7, "HSE06-D3(BJ)": -98.9, "rev-vdW-DF2": -80.8, "RPBE": -96.3, "ωB97M-V on a cluster": -100.0}, "spread_in_decades": 21.9}, {"celsius": 250, "log10_per_second": {"r²SCAN+rVV10": -47.9, "CCSD(T) on a cluster": -56.9, "HSE06-D3(BJ)": -54.7, "rev-vdW-DF2": -44.5, "RPBE": -53.3, "ωB97M-V on a cluster": -55.4}, "spread_in_decades": 12.4}, {"celsius": 600, "log10_per_second": {"r²SCAN+rVV10": -27.1, "CCSD(T) on a cluster": -32.5, "HSE06-D3(BJ)": -31.2, "rev-vdW-DF2": -25.1, "RPBE": -30.3, "ωB97M-V on a cluster": -31.6}, "spread_in_decades": 7.4}]}, {"of": "From the path's start over the saddle. The molecule can desorb instead, so this doesn't rank gases by how readily they react.", "rates": [{"celsius": 25, "log10_per_second": {"r²SCAN+rVV10": -80.7, "CCSD(T) on a cluster": null, "HSE06-D3(BJ)": null, "rev-vdW-DF2": -75.6, "RPBE": null, "ωB97M-V on a cluster": null}}, {"celsius": 250, "log10_per_second": {"r²SCAN+rVV10": null, "CCSD(T) on a cluster": null, "HSE06-D3(BJ)": null, "rev-vdW-DF2": -38.2, "RPBE": null, "ωB97M-V on a cluster": null}}]}, {"of": "Backwards from the path's end over the saddle.", "rates": [{"celsius": 25, "log10_per_second": {"r²SCAN+rVV10": -2.0, "CCSD(T) on a cluster": -8.7, "HSE06-D3(BJ)": -7.1, "rev-vdW-DF2": 4.3, "RPBE": 5.3, "ωB97M-V on a cluster": -7.3}, "spread_in_decades": 13.0}, {"celsius": 250, "log10_per_second": {"r²SCAN+rVV10": 4.7, "CCSD(T) on a cluster": 0.9, "HSE06-D3(BJ)": 1.8, "rev-vdW-DF2": 8.3, "RPBE": 8.9, "ωB97M-V on a cluster": 1.7}, "spread_in_decades": 7.4}, {"celsius": 600, "log10_per_second": {"r²SCAN+rVV10": 8.4, "CCSD(T) on a cluster": 6.1, "HSE06-D3(BJ)": 6.6, "rev-vdW-DF2": 10.5, "RPBE": 10.9, "ωB97M-V on a cluster": 6.6}, "spread_in_decades": 4.4}]}]}, "notes": ["A separate search over sites and conformers found no product of this equation alone that lies more than 0.05 eV below this path's."], "states": {"about": "All of these are r²SCAN+rVV10's, unless a key names another method. An atom's number is its place in the cell, and a bonded neighbour is any atom within about 1.3 times the sum of the covalent radii, which at a saddle can be a mere contact. Energies count from the surface before the step, with any arriving gas far away. An imaginary wavenumber is from DFT's curvature along a direction that the optimiser's model gave, so its size is a lower limit. Atoms' moments are Hirshfeld's. A slab's gap and edges are those of the whole thin slab at its k-points, surface states and underside included, so they aren't the material's own. Those points omit Γ, so they can overstate even the slab's gap, and serve only to compare states. The dipole is the whole cell's, and is positive where its positive end is on top.", "in_order": [{"state": "the surface before the step", "is": "a minimum", "lengths_Å": {"C81–C65": 1.54}, "bonded_neighbours_Å": {"C65": "C81 1.54, C85 1.54, C86 1.54, C53 1.55", "C81": "F113 1.36, C80 1.54, C65 1.54, C77 1.54"}, "bader_charges_e": {"C65": -0.01, "C81": 0.64}, "gap_eV": {"r²SCAN+rVV10": 3.08, "HSE06-D3(BJ)": 3.52}, "band_edges_from_the_vacuum_eV": {"r²SCAN+rVV10": {"highest_filled": -8.24, "lowest_empty": -5.17}, "HSE06-D3(BJ)": {"highest_filled": -9.01, "lowest_empty": -5.5}}, "dipole_e_Å": -2.3}, {"state": "the arriving gas", "is": "an atom of F", "bonded_neighbours_Å": {"F129": "none"}, "bader_charges_e": {"F129": 0.0}, "moments_muB": {"molecule": 1.0, "F129": 1.0}}, {"state": "the path's start", "is": "a minimum", "energy_eV": -0.1, "lengths_Å": {"C81–F129": 3.85, "C81–C65": 1.54}, "bonded_neighbours_Å": {"C65": "C81 1.54, C86 1.54, C85 1.54, C53 1.55", "C81": "F113 1.36, C80 1.54, C77 1.54, C65 1.54", "F129": "none"}, "bader_charges_e": {"C65": -0.01, "C81": 0.63, "F129": -0.01}, "moments_muB": {"cell": 1.0, "F129": 0.98}, "gap_eV": {"r²SCAN+rVV10": 0.29, "HSE06-D3(BJ)": 2.06}, "dipole_e_Å": -2.32}, {"state": "the saddle", "is": "a saddle", "energy_eV": 5.38, "lengths_Å": {"C81–F129": 1.81, "C81–C65": 2.03}, "angles_deg": {"C65–C81–F129": 145}, "imaginary_wavenumber_per_cm": 1066, "bonded_neighbours_Å": {"C65": "C53 1.50, C85 1.51, C86 1.51", "C81": "F113 1.32, C77 1.54, C80 1.54", "F129": "none"}, "bader_charges_e": {"C65": -0.07, "C81": 0.83, "F129": -0.45}, "moments_muB": {"cell": 1.0, "C65": 0.29, "F129": 0.19, "F113": 0.15}, "gap_eV": {"r²SCAN+rVV10": 0.83, "HSE06-D3(BJ)": 1.74}, "dipole_e_Å": -2.43}, {"state": "the path's end", "is": "a minimum", "energy_eV": 4.4, "lengths_Å": {"C81–F129": 1.35, "C81–C65": 2.37}, "bonded_neighbours_Å": {"C65": "C53 1.48, C85 1.49, C86 1.49", "C81": "F113 1.32, F129 1.35, C77 1.58, C80 1.58", "F129": "C81 1.35"}, "bader_charges_e": {"C65": -0.04, "C81": 1.27, "F129": -0.62}, "moments_muB": {"cell": 1.0, "C65": 0.53}, "gap_eV": {"r²SCAN+rVV10": 2.12, "HSE06-D3(BJ)": 2.57}, "dipole_e_Å": -2.26}]}, "structures": {"about": "Positions in Å of the reacting groups and the atoms that hold them, with the vacuum along +z. The minima and saddles are r²SCAN+rVV10's. The slab is periodic in its plane, so two bonded atoms may be printed a cell apart.", "the path's start": "C53 2.52 5.81 9.67; C65 2.52 5.81 11.21; C77 0.00 5.81 11.21; C80 1.26 3.63 11.21; C81 1.26 5.08 11.72; C85 3.77 5.08 11.72; C86 2.52 7.26 11.72; F113 1.26 5.08 13.08; F129 0.10 4.42 15.32", "the saddle": "C53 2.53 5.82 9.67; C65 2.63 5.88 11.16; C77 -0.03 5.79 11.33; C80 1.23 3.61 11.33; C81 1.05 4.96 12.04; C85 3.81 5.09 11.69; C86 2.54 7.29 11.69; F113 1.83 5.42 13.00; F129 0.29 4.52 13.62", "the path's end": "C53 2.54 5.82 9.66; C65 2.70 5.92 11.12; C77 -0.05 5.78 11.35; C80 1.21 3.60 11.35; C81 0.88 4.87 12.24; C85 3.82 5.10 11.68; C86 2.55 7.29 11.68; F113 1.86 5.43 12.93; F129 0.25 4.50 13.37"}, "notes_on_the_results": {"doubts": ["The program warned of the electronic state or energy of the path's end (changed spin)."]}, "run_times": ["r²SCAN+rVV10 relaxation, with the learned potential PET-MAD choosing the steps, 8 runs (128 to 129 atoms): 32 to 894 s each on 16 vCPUs (AMD EPYC, Intel Xeon).", "r²SCAN+rVV10 single point, with a search for lower electronic states, 11 runs (128 to 129 atoms): 74 to 708 s each on 16 vCPUs (AMD EPYC, AMD EPYC 9755, Intel Xeon, Intel Xeon 6975P-C).", "search for the step's paths with the learned potential PET-MAD and D3(BJ) (129 atoms): 3,783 s on 16 vCPUs (AMD EPYC).", "starts for a second search with the learned potential PET-MAD and D3(BJ) (129 atoms): 429 s on 8 vCPUs (AMD EPYC).", "searches for saddles and their ends with a learned potential, and not DFT (129 atoms): 38 s on one shared H100.", "single points on a second search's paths with the learned potential PET-MAD and D3(BJ) (129 atoms): 34 s on 4 vCPUs (AMD EPYC).", "r²SCAN+rVV10 relaxation of a molecule in the DFT code, with the learned potential PET-MAD choosing the steps (1 atoms): 19 s on 8 vCPUs (AMD EPYC).", "r²SCAN+rVV10 single point of a molecule in the DFT code, with a search for lower electronic states (1 atoms): 22 s on 8 vCPUs (AMD EPYC).", "r²SCAN+rVV10 search for saddles and their ends in the DFT code, with the learned potential PET-MAD choosing the steps (129 atoms): 1,892 s on 16 vCPUs (Intel Xeon).", "search for the lowest product with the learned potential PET-MAD and D3(BJ) (129 atoms): 285 s on 16 vCPUs (AMD EPYC).", "first guesses at the step's saddles with the learned potential PET-MAD and D3(BJ) (129 atoms): 224 s on 16 vCPUs (Intel Xeon).", "relaxations with a learned potential, and not DFT (129 atoms): 30 s on one shared H100.", "checks of the proposed structures with the learned potential PET-MAD and D3(BJ) (129 atoms): 32 s on 8 vCPUs (AMD EPYC).", "rev-vdW-DF2 single point of a molecule in the DFT code, with a search for lower electronic states (1 atoms): 17 s on 8 vCPUs (AMD EPYC).", "RPBE single point of a molecule in the DFT code, with a search for lower electronic states (1 atoms): 8 s on 8 vCPUs (AMD EPYC).", "HSE06-D3(BJ) single point of a molecule in the DFT code, with a search for lower electronic states (1 atoms): 10 s on 8 vCPUs (AMD EPYC).", "rev-vdW-DF2 single point, with a search for lower electronic states (128 atoms): 56 s on 16 vCPUs (AMD EPYC).", "RPBE single point, with a search for lower electronic states (128 atoms): 85 s on 16 vCPUs (Intel Xeon).", "HSE06-D3(BJ) single point, with a search for lower electronic states (128 atoms): 2,670 s on 16 vCPUs (Intel Xeon).", "rev-vdW-DF2 single points on 3 structures in the DFT code, with a search for lower electronic states (129 atoms): 396 s on 16 vCPUs (AMD EPYC).", "RPBE single points on 3 structures in the DFT code, with a search for lower electronic states (129 atoms): 536 s on 16 vCPUs (Intel Xeon).", "HSE06-D3(BJ) single points on 3 structures in the DFT code, with a search for lower electronic states (129 atoms): 1,673 s on 16 vCPUs (AMD EPYC).", "r²SCAN+rVV10 force constants by finite differences in the DFT code, 4 runs (128 to 129 atoms): 327 to 1,744 s each on 16 vCPUs (AMD EPYC, Intel Xeon).", "r²SCAN+rVV10 force constants by finite differences in the DFT code (1 atoms): 24 s on 8 vCPUs (AMD EPYC).", "search for open lines to the bond with the learned potential PET-MAD and D3(BJ) (129 atoms): 780 s on 16 vCPUs (AMD EPYC).", "r²SCAN+rVV10 search for a direct attack in the DFT code, with the learned potential PET-MAD choosing the steps, 2 runs (129 atoms): 1,457 to 2,707 s each on 16 vCPUs (AMD EPYC).", "search for an intact product with the learned potential PET-MAD and D3(BJ) (129 atoms): 360 s on 16 vCPUs (Intel Xeon).", "single points of a molecule or a capped cluster in HSE06-D3(BJ), ωB97M-V, r²SCAN+rVV10, in a triple-zeta basis, in the DFT code, 5 runs (1 to 24 atoms): 3 to 161 s each on 8 vCPUs (AMD EPYC, Intel Xeon).", "CCSD(T) of a molecule or a capped cluster in a triple-zeta basis, with MP2 in a quadruple-zeta one, in the DFT code, 4 runs (23 to 24 atoms): 189 to 2,380 s each on 16 vCPUs (Intel Xeon).", "CCSD(T) of a molecule or a capped cluster in a triple-zeta basis, with MP2 in a quadruple-zeta one, in the DFT code (1 atoms): 5 s on 8 vCPUs (AMD EPYC)."]}